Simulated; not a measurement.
{"formula": "BaMgAsF", "space_group": "P4/nmm", "property": "point defect", "of": {"defect": "interstitial H"}, "method": {"name": "HSE06 supercell at one k-point, with the atoms held where r²SCAN left them after a search in PBEsol, and corrected for its size", "program": "VASP 6.6.1, with our DFT code for the band gap and the permittivities, and pydefect 0.10.1 for the correction", "known_error": "Hydrogen's levels were 0.09 eV from measured ones on average in eight semiconductors."}, "notes": ["Charges from +1 to −1 were calculated, in a supercell of 48 atoms whose images lie 9.8 Å apart. There, at one mean-value k-point, away from Γ, VASP relaxed eleven defect structures with PBEsol, and then, with r²SCAN, the best at each charge that the defect held. A relaxation stops, often at its first step in the second functional, once it is predicted to gain under 4 meV more in the first or 8 meV in the second, and that gain is counted. One that runs out of steps may have up to 50 meV left. The size correction (after Kumagai and Oba) uses a static permittivity of 13.1 to 13.7 by axis.", "Only its likeliest places were calculated, so a lower one may have been missed. Only the nearest neighbours are listed, so longer bonds may be left out.", "The remaining notes are on the crystal's structure and ground state.", "The gap in r²SCAN is typically 20 to 30% too narrow, by our tests."], "structure": {"origin_choice": 2, "cell": {"a": 4.397, "c": 9.608}, "sites": [["Ba", "2c", 0.25, 0.25, 0.346], ["Mg", "2a", 0.75, 0.25, 0], ["As", "2c", 0.25, 0.25, 0.8401], ["F", "2b", 0.75, 0.25, 0.5]], "relaxed_in": "r²SCAN", "starting_structure": "a calculated one, made by putting other elements into a structure from the Materials Project or the Crystallography Open Database and relaxing it with the learned potential PET-OMat"}, "values": {"host_band_gap_eV": 2.2, "stable_charges": [1, -1], "transition_levels": [{"charges": "+1/-1", "above_valence_band_eV": 1.26, "below_conduction_band_eV": 0.94}]}, "ground_state": {"method": "r²SCAN", "program": "our DFT code", "energy_above_hull_meV_per_atom": 0, "magnetic_order": "none"}, "notes_on_the_results": {"notes": ["VASP then ran HSE06 on four of the defect's structures and on the perfect cell, with the atoms held. Those are the states that were stable in r²SCAN or might become so, and the hybrid hasn't tested any other charge. The valence-band top is the perfect cell's highest level, moved by r²SCAN's step from its k-point to the true top, and the gap of 2.2 eV is HSE06's by our DFT code.", "As the Fermi level rises through the gap, the defect's charge goes from +1 to −1. (+1/−1) lies 1.26 eV above the valence-band top and 0.94 eV below the conduction-band bottom. It takes more than one electron at once (negative U), and there the charge 0 lies 0.44 eV higher.", "Counting from the valence-band top, the study from r²SCAN's energies, in the same gap, has (+1/−1) at 1.25 eV.", "At a charge of +1, it has 1 As at 1.55 Å. At a charge of −1, it has 4 Mg at 2.22 to 2.27 Å and 1 Ba at 2.42 Å."]}, "run_times": {"this_property": ["Our DFT code, r²SCAN single point (8 atoms, 64 k-points): 8 s on 4 vCPUs (AMD EPYC).", "Our DFT code, HSE06 single point (8 atoms, 64 k-points): 23 s on 16 vCPUs (AMD EPYC).", "Our DFT code, r²SCAN single point with band energies (8 atoms, 147 k-points, bands at 4 k-points): 8 s on 4 vCPUs (AMD EPYC).", "Our DFT code, r²SCAN DFPT Γ-point phonons, permittivity and Born charges with their ground state (8 atoms, 72 k-points, further k-points of its own for the field's response): 32 s on 16 vCPUs (AMD EPYC).", "pydefect, finite-size charge corrections, 17 runs: 2 to 5 s each on 4 vCPUs (AMD EPYC), summing to 52 s.", "Its runs, timed or not, include those on the perfect crystal, and the semilocal search for the defect's structures."]}}